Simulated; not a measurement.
{"formula": "Ca2Zn3Ga5", "space_group": "Ibam", "property": "plasma frequency and Fermi velocity", "method": {"name": "r²SCAN", "program": "The DFT code and BoltzTraP2 26.3.1", "known_error": "In our tests on 28 metals, its plasma frequencies missed the measured ones by 13% in the median and were mostly too high, most of all in the magnets Fe and FeSn, at 1.7 and 2.6 times the measured."}, "notes": ["BoltzTraP2 interpolated the bands from 1840 irreducible k-points. The sums over the Fermi surface are at 300 K, without spin–orbit coupling. The plasma frequency is Drude's, unscreened. All electrons are taken to have one mean free path λ, which isn't calculated. Correlations that make electrons heavier are left out."], "values": {"plasma_frequency_eV": 4.91, "rms_fermi_velocity_1e5_m_per_s": 7.76, "resistivity_times_mean_free_path_1e-16_ohm_m2": 17.0, "lowest_plasma_frequency_eV": 4.51, "highest_plasma_frequency_eV": 5.29, "resistivity_times_mean_free_path_along_best_axis_1e-16_ohm_m2": 15.9, "resistivity_times_mean_free_path_along_worst_axis_1e-16_ohm_m2": 17.7}, "structure": {"cell": {"a": 11.016, "b": 11.704, "c": 5.851}, "sites": [["Ca", "8j", 0.2501, 0.1255, 0], ["Zn", "4a", 0, 0, 0.25], ["Zn", "8j", 0.1377, 0.3754, 0], ["Ga", "4b", 0.5, 0, 0.25], ["Ga", "8g", 0, 0.2486, 0.25], ["Ga", "8j", 0.1403, 0.8768, 0]], "relaxed_in": "r²SCAN", "starting_structure": "a calculated one from the Alexandria database"}, "ground_state": {"method": "r²SCAN", "program": "dft", "energy_above_hull_meV_per_atom": 8, "magnetic_order": "none"}, "notes_on_the_results": {"notes": ["The plasma frequency is 5.29 eV along b, 4.90 along c and 4.51 along a, with a root mean square of 4.91. On their own k-mesh, these sums have 0.29 states per eV and atom at the Fermi level.", "The resistivity times λ is 15.9 × 10⁻¹⁶ Ω m² along b, 17.6 along c and 17.7 along a, with a harmonic mean of 17.0."]}, "run_times": {"this_property": ["r²SCAN single point with band energies, 10 runs (20 atoms, 144 k-points): from 12 s (bands at 51 k-points) to 1.9 min (bands at 662 k-points) on 16 vCPUs, summing to 11 min.", "BoltzTraP2, band interpolation and Boltzmann transport, 5 runs (20 atoms): from 6 s (8 bands, 51 irreducible k-points) to 22 s (8 bands, 1,840 irreducible k-points) on 4 vCPUs (AMD EPYC), summing to 53 s.", "Together these used 3.0 vCPU-hours."]}}